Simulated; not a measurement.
{"material": "β-Al₀.₇₅In₀.₅Ga₀.₇₅O₃/β-Ga₂O₃ on β-Ga₂O₃(−201)", "family": "junctions of β-Ga₂O₃'s alloys", "design": {"substrate": "beta-Ga2O3", "face": "-201", "first": "beta-Al0.75In0.5Ga0.75O3", "second": "beta-Ga2O3"}, "junction": "β-Al₀.₇₅In₀.₅Ga₀.₇₅O₃/β-Ga₂O₃ on β-Ga₂O₃(−201)", "structure": "β-gallia", "substrate": "β-Ga₂O₃", "face": "(−201)", "method": {"program": "dft", "version": "0.2.0 for most permittivities and relaxations of superlattices", "settings": "PAW at 520 eV. Each layer is relaxed in r²SCAN as a strained bulk crystal. Its band edges are those of a dielectric-dependent hybrid, which is PBE0 with its share of exact exchange set once to the inverse of the layer's electronic permittivity in r²SCAN. r²SCAN adds the shifts from a finer k-mesh and from spin–orbit coupling. The potentials at the atoms of an r²SCAN superlattice line up the two layers, whose middles are held while the interfaces relax, and the barriers are the mean of its two interfaces'."}, "check_against_measurements": {"summary": "The barrier for electrons was compared with 10 measured junctions of β-(Al,Ga)₂O₃ on β-Ga₂O₃ (Bhuiyan et al., 2020, 2021 and 2023; Wakabayashi et al., 2018), each a valence offset from photoemission plus measured gaps, with up to 52% Al, which was rounded to eighths. Its mean error was 0.07 eV in a value and 0.12 eV in a change between two junctions, but nine of the ten come from one laboratory and are uncertain by 0.15 to 0.2 eV, and four are on (100), which isn't offered here since its calculated value depends by up to 0.2 eV on where the alloy's cell is cut. The barrier for holes, on which the type of alignment rests, failed its check, and the face's effect, alloys with In or more Al, other substrates and the gaps are unchecked.", "properties": {"barrier for electrons": {"bar": "met", "least_change_taken_as_resolved": "0.2 eV"}}, "failed": {"barrier for holes": "an error in a change of 0.133 eV, against a bar of 0.06 and 0.125 for predicting no change"}}, "warnings": "An alloy is one small ordered cell, the interfaces are undoped, and the atoms don't vibrate. Whether a layer could be grown, or would relax its strain, separate or take another structure, is untested.", "definitions": "The barrier for electrons is the second layer's conduction edge less the first's, and that for holes is the first's valence edge less the second's. Of the four methods, the last is the result, and the only one that the check against measurements speaks of. The substrate only sets the lattice in the plane. Strain is positive under tension, against a lattice that in an alloy is interpolated linearly between calculated ones.", "barriers_from_the_first_layer_into_the_second_eV": {"r²SCAN": {"electrons": -0.2, "holes": 0.401}, "HSE06": {"electrons": -0.122, "holes": 0.388}, "dielectric-dependent hybrid": {"electrons": -0.18, "holes": 0.262}, "that hybrid with spin–orbit coupling": {"electrons": -0.18, "holes": 0.261}}, "calculated_alignment": "staggered (type II)", "layers": [{"material": "β-Al₀.₇₅In₀.₅Ga₀.₇₅O₃", "is_an_ordered_model_of_an_alloy": true, "strains_along_the_cell_vectors_in_the_plane_percent": [-2.07, -1.46], "principal_strains_in_the_plane_percent": [-2.07, -1.46], "strain_along_the_growth_percent": 1.88, "mean_bonds_A": {"In–O": 2.128, "Al–O": 1.963, "Al–O in tetrahedra": 1.797, "Ga–O in tetrahedra": 1.835}, "electronic_permittivity_r2scan": 3.53, "share_of_exact_exchange": 0.283, "orbitals_of_the_edges_r2scan": {"valence": {"O 2p": 0.971, "Al 3p": 0.011}, "conduction": {"O 2s": 0.271, "O 2p": 0.115, "In 5s": 0.23, "In 5p": 0.02, "Al 3s": 0.089, "Al 3p": 0.005, "Ga 4s": 0.263, "Ga 4p": 0.007}}, "gap_eV": {"r²SCAN": 2.822, "HSE06": 3.907, "dielectric-dependent hybrid": 4.968, "that hybrid with spin–orbit coupling": 4.969}, "structure_before_relaxing_A": {"symbols": ["O", "O", "O", "O", "O", "O", "O", "O", "O", "O", "O", "O", "In", "Al", "In", "Al", "Al", "Ga", "Ga", "Ga"], "cell": [[14.736743, 0.0, 0.0], [0.0, 3.039, 0.0], [3.493066, 0.0, 4.76209]], "positions": [[3.307452, 0.0, 1.033373], [10.675824, 1.5195, 1.033373], [13.073655, 0.0, 1.04766], [5.705284, 1.5195, 1.04766], [8.235087, 0.0, 1.261954], [15.603459, 1.5195, 1.261954], [9.994722, 0.0, 3.500136], [2.626351, 1.5195, 3.500136], [5.156154, 0.0, 3.71443], [12.524526, 1.5195, 3.71443], [14.922358, 0.0, 3.728716], [7.553986, 1.5195, 3.728716], [5.031451, 0.0, 0.028573], [12.399823, 1.5195, 0.028573], [13.198358, 0.0, 4.733517], [5.829987, 1.5195, 4.733517], [14.755267, 0.0, 1.833405], [7.386895, 1.5195, 1.833405], [3.474543, 0.0, 2.928685], [10.842914, 1.5195, 2.928685]]}, "structure_after_relaxing_A": {"symbols": ["O", "O", "O", "O", "O", "O", "O", "O", "O", "O", "O", "O", "In", "Al", "In", "Al", "Al", "Ga", "Ga", "Ga"], "cell": [[14.736743, 0.0, 0.0], [0.0, 3.039, 0.0], [3.438924, 0.0, 4.799761]], "positions": [[3.089335, 0.0, 1.100746], [10.900705, 1.5195, 0.989196], [13.217814, 0.0, 0.923237], [5.623313, 1.5195, 1.286931], [8.135733, 0.0, 1.349342], [15.516596, 1.5195, 1.304509], [10.026063, 0.0, 3.420957], [2.610803, 1.5195, 3.532904], [5.0115, -0.0, 3.914418], [12.531622, 1.5195, 3.52075], [15.066749, -0.0, 3.648395], [7.290497, 1.5195, 3.801365], [4.980362, 0.0, 0.026144], [12.569222, 1.5195, -0.038814], [13.206, 0.0, 4.752281], [5.606332, 1.5195, 4.8824], [14.766999, -0.0, 1.838997], [7.291185, 1.5195, 1.963509], [3.436348, -0.0, 2.952761], [10.879495, 1.5195, 2.827583]]}}, {"material": "β-Ga₂O₃", "is_an_ordered_model_of_an_alloy": false, "strains_along_the_cell_vectors_in_the_plane_percent": [0.0, 0.0], "principal_strains_in_the_plane_percent": [0.0, 0.0], "strain_along_the_growth_percent": -0.01, "mean_bonds_A": {"Ga–O": 1.998, "Ga–O in tetrahedra": 1.844}, "electronic_permittivity_r2scan": 3.77, "share_of_exact_exchange": 0.265, "orbitals_of_the_edges_r2scan": {"valence": {"O 2p": 0.986, "Ga 4p": 0.005, "Ga 3d": 0.007}, "conduction": {"O 2s": 0.318, "O 2p": 0.009, "Ga 4s": 0.66, "Ga 4p": 0.012}}, "gap_eV": {"r²SCAN": 3.023, "HSE06": 4.173, "dielectric-dependent hybrid": 5.05, "that hybrid with spin–orbit coupling": 5.05}, "structure_before_relaxing_A": {"symbols": ["O", "O", "O", "O", "O", "O", "O", "O", "O", "O", "O", "O", "Ga", "Ga", "Ga", "Ga", "Ga", "Ga", "Ga", "Ga"], "cell": [[14.736743, 0.0, 0.0], [0.0, 3.039, 0.0], [3.426622, 0.0, 4.690708]], "positions": [[3.293034, 0.0, 1.017884], [10.661405, 1.5195, 1.017884], [13.059038, 0.0, 1.031956], [5.690666, 1.5195, 1.031956], [8.21748, 0.0, 1.243038], [15.585851, 1.5195, 1.243038], [9.945886, 0.0, 3.44767], [2.577514, 1.5195, 3.44767], [5.104328, 0.0, 3.658752], [12.4727, 1.5195, 3.658752], [14.870332, 0.0, 3.672824], [7.50196, 1.5195, 3.672824], [5.031053, 0.0, 0.028144], [12.399424, 1.5195, 0.028144], [13.132313, 0.0, 4.662564], [5.763942, 1.5195, 4.662564], [14.729686, 0.0, 1.805923], [7.361314, 1.5195, 1.805923], [3.43368, 0.0, 2.884785], [10.802051, 1.5195, 2.884785]]}, "structure_after_relaxing_A": {"symbols": ["O", "O", "O", "O", "O", "O", "O", "O", "O", "O", "O", "O", "Ga", "Ga", "Ga", "Ga", "Ga", "Ga", "Ga", "Ga"], "cell": [[14.736743, 0.0, 0.0], [0.0, 3.039, 0.0], [3.426225, 0.0, 4.690446]], "positions": [[3.297421, 0.0, 1.017088], [10.665793, 1.5195, 1.017088], [13.067988, 0.0, 1.028597], [5.699616, 1.5195, 1.028597], [8.21696, 0.0, 1.236685], [15.585331, 1.5195, 1.236685], [9.946008, 0.0, 3.453761], [2.577637, 1.5195, 3.453761], [5.09498, 0.0, 3.661849], [12.463352, 1.5195, 3.661849], [14.865547, 0.0, 3.673358], [7.497175, 1.5195, 3.673358], [5.039426, 0.0, 0.014017], [12.407798, 1.5195, 0.014017], [13.123541, 0.0, 4.676429], [5.75517, 1.5195, 4.676429], [14.726074, 0.0, 1.811683], [7.357702, 1.5195, 1.811683], [3.436894, 0.0, 2.878763], [10.805266, 1.5195, 2.878763]]}}], "superlattice": {"thicknesses_A": {"β-Al₀.₇₅In₀.₅Ga₀.₇₅O₃": 14.4, "β-Ga₂O₃": 14.1}, "atoms_held": [1, 4, 7, 10, 13, 16, 19, 22, 25, 28, 31, 34, 37, 40, 43, 46, 49, 52, 55, 58, 61, 64, 67, 70, 73, 76, 79, 82, 85, 88, 91, 94, 97, 100, 103, 106, 109, 112, 115, 118], "structure_before_relaxing_A": {"symbols": ["O", "O", "O", "O", "O", "O", "O", "O", "O", "O", "O", "O", "O", "O", "O", "O", "O", "O", "O", "O", "O", "O", "O", "O", "O", "O", "O", "O", "O", "O", "O", "O", "O", "O", "O", "O", "In", "In", "In", "Al", "Al", "Al", "In", "In", "In", "Al", "Al", "Al", "Al", "Al", "Al", "Ga", "Ga", "Ga", "Ga", "Ga", "Ga", "Ga", "Ga", "Ga", "O", "O", "O", "O", "O", "O", "O", "O", "O", "O", "O", "O", "O", "O", "O", "O", "O", "O", "O", "O", "O", "O", "O", "O", "O", "O", "O", "O", "O", "O", "O", "O", "O", "O", "O", "O", "Ga", "Ga", "Ga", "Ga", "Ga", "Ga", "Ga", "Ga", "Ga", "Ga", "Ga", "Ga", "Ga", "Ga", "Ga", "Ga", "Ga", "Ga", "Ga", "Ga", "Ga", "Ga", "Ga", "Ga"], "cell": [[14.736743, 0.0, 0.0], [0.0, 3.039, 0.0], [5.858704, 0.0, 28.470621]], "positions": [[3.089335, 0.0, 1.100746], [6.528259, 0.0, 5.900507], [9.967183, 0.0, 10.700268], [10.900705, 1.5195, 0.989196], [14.339629, 1.5195, 5.788957], [3.04181, 1.5195, 10.588718], [13.217814, 0.0, 0.923237], [1.919995, 0.0, 5.722998], [5.358919, 0.0, 10.522759], [5.623313, 1.5195, 1.286931], [9.062237, 1.5195, 6.086692], [12.501161, 1.5195, 10.886453], [8.135733, 0.0, 1.349342], [11.574657, 0.0, 6.149103], [15.013581, 0.0, 10.948864], [0.779853, 1.5195, 1.304509], [4.218777, 1.5195, 6.10427], [7.657701, 1.5195, 10.904031], [10.026063, 0.0, 3.420957], [13.464987, 0.0, 8.220718], [16.903911, 0.0, 13.020479], [2.610803, 1.5195, 3.532904], [6.049727, 1.5195, 8.332665], [9.488651, 1.5195, 13.132426], [5.0115, 0.0, 3.914418], [8.450424, 0.0, 8.714179], [11.889348, 0.0, 13.51394], [12.531622, 1.5195, 3.52075], [15.970546, 1.5195, 8.320511], [4.672727, 1.5195, 13.120272], [15.066749, 0.0, 3.648395], [3.76893, 0.0, 8.448156], [7.207854, 0.0, 13.247917], [7.290497, 1.5195, 3.801365], [10.729421, 1.5195, 8.601126], [14.168345, 1.5195, 13.400887], [4.980362, 0.0, 0.026144], [8.419286, 0.0, 4.825905], [11.85821, 0.0, 9.625666], [18.427926, 1.5195, 28.431807], [1.271403, 1.5195, 4.760947], [4.710327, 1.5195, 9.560708], [13.206, 0.0, 4.752281], [16.644924, 0.0, 9.552042], [5.347105, 0.0, 14.351803], [5.606332, 1.5195, 4.8824], [9.045256, 1.5195, 9.682161], [12.48418, 1.5195, 14.481922], [14.766999, 0.0, 1.838997], [3.46918, 0.0, 6.638758], [6.908104, 0.0, 11.438519], [7.291185, 1.5195, 1.963509], [10.730109, 1.5195, 6.76327], [14.169033, 1.5195, 11.563031], [3.436348, 0.0, 2.952761], [6.875272, 0.0, 7.752522], [10.314196, 0.0, 12.552283], [10.879495, 1.5195, 2.827583], [14.318419, 1.5195, 7.627344], [3.0206, 1.5195, 12.427105], [13.614193, 0.0, 15.416371], [17.040418, 0.0, 20.106817], [5.7299, 0.0, 24.797263], [6.245822, 1.5195, 15.416371], [9.672047, 1.5195, 20.106817], [13.098272, 1.5195, 24.797263], [8.648017, 0.0, 15.42788], [12.074242, 0.0, 20.118326], [15.500467, 0.0, 24.808772], [16.016388, 1.5195, 15.42788], [4.70587, 1.5195, 20.118326], [8.132095, 1.5195, 24.808772], [3.796989, 0.0, 15.635968], [7.223214, 0.0, 20.326414], [10.649439, 0.0, 25.01686], [11.16536, 1.5195, 15.635968], [14.591585, 1.5195, 20.326414], [18.01781, 1.5195, 25.01686], [5.526037, 0.0, 17.853044], [8.952262, 0.0, 22.54349], [12.378487, 0.0, 27.233936], [12.894409, 1.5195, 17.853044], [16.320634, 1.5195, 22.54349], [19.746859, 1.5195, 27.233936], [15.411752, 0.0, 18.061132], [18.837977, 0.0, 22.751578], [7.527459, 0.0, 27.442024], [8.043381, 1.5195, 18.061132], [11.469606, 1.5195, 22.751578], [14.895831, 1.5195, 27.442024], [10.445576, 0.0, 18.072641], [13.871801, 0.0, 22.763087], [17.298026, 0.0, 27.453533], [17.813947, 1.5195, 18.072641], [6.503429, 1.5195, 22.763087], [9.929654, 1.5195, 27.453533], [15.356198, 0.0, 14.4133], [4.04568, 0.0, 19.103746], [7.471905, 0.0, 23.794192], [7.987827, 1.5195, 14.4133], [11.414052, 1.5195, 19.103746], [14.840277, 1.5195, 23.794192], [8.70357, 0.0, 19.075712], [12.129795, 0.0, 23.766158], [15.55602, 0.0, 28.456604], [16.071942, 1.5195, 19.075712], [19.498167, 1.5195, 23.766158], [8.187649, 1.5195, 28.456604], [10.306103, 0.0, 16.210966], [13.732328, 0.0, 20.901412], [17.158553, 0.0, 25.591858], [17.674474, 1.5195, 16.210966], [6.363956, 1.5195, 20.901412], [9.790181, 1.5195, 25.591858], [13.753666, 0.0, 17.278046], [17.179891, 0.0, 21.968492], [5.869373, 0.0, 26.658938], [6.385295, 1.5195, 17.278046], [9.81152, 1.5195, 21.968492], [13.237745, 1.5195, 26.658938]]}, "structure_after_relaxing_A": {"symbols": ["O", "O", "O", "O", "O", "O", "O", "O", "O", "O", "O", "O", "O", "O", "O", "O", "O", "O", "O", "O", "O", "O", "O", "O", "O", "O", "O", "O", "O", "O", "O", "O", "O", "O", "O", "O", "In", "In", "In", "Al", "Al", "Al", "In", "In", "In", "Al", "Al", "Al", "Al", "Al", "Al", "Ga", "Ga", "Ga", "Ga", "Ga", "Ga", "Ga", "Ga", "Ga", "O", "O", "O", "O", "O", "O", "O", "O", "O", "O", "O", "O", "O", "O", "O", "O", "O", "O", "O", "O", "O", "O", "O", "O", "O", "O", "O", "O", "O", "O", "O", "O", "O", "O", "O", "O", "Ga", "Ga", "Ga", "Ga", "Ga", "Ga", "Ga", "Ga", "Ga", "Ga", "Ga", "Ga", "Ga", "Ga", "Ga", "Ga", "Ga", "Ga", "Ga", "Ga", "Ga", "Ga", "Ga", "Ga"], "cell": [[14.736743, 0.0, 0.0], [0.0, 3.039, 0.0], [5.858704, 0.0, 28.470621]], "positions": [[3.159418, 0.0, 1.120792], [6.528259, 0.0, 5.900507], [9.96956, 0.0, 10.688945], [10.790315, 1.5195, 0.989819], [14.339629, 1.5195, 5.788957], [3.00966, 1.5195, 10.628585], [13.164887, 0.0, 0.991102], [1.919995, 0.0, 5.722998], [5.344957, 0.0, 10.502672], [5.742916, 1.5195, 1.257204], [9.062237, 1.5195, 6.086692], [12.501975, 1.5195, 10.905252], [8.318537, 0.0, 1.313123], [11.574657, 0.0, 6.149103], [14.987593, 0.0, 10.912565], [0.727655, 1.5195, 1.333964], [4.218777, 1.5195, 6.10427], [7.65465, 1.5195, 10.898215], [10.060878, 0.0, 3.478448], [13.464987, 0.0, 8.220718], [16.734389, 0.0, 13.070727], [2.606685, 1.5195, 3.526509], [6.049727, 1.5195, 8.332665], [9.552146, 1.5195, 13.111785], [5.019774, 0.0, 3.925691], [8.450424, 0.0, 8.714179], [11.984457, 0.0, 13.442781], [12.539323, 1.5195, 3.502727], [15.970546, 1.5195, 8.320511], [4.555435, 1.5195, 13.132437], [15.069001, 0.0, 3.669663], [3.76893, 0.0, 8.448156], [7.126954, 0.0, 13.202228], [7.321301, 1.5195, 3.758191], [10.729421, 1.5195, 8.601126], [14.295494, 1.5195, 13.421641], [5.039723, 0.0, 0.017823], [8.419286, 0.0, 4.825905], [11.870969, 0.0, 9.625424], [18.353722, 1.5195, 28.526477], [1.271403, 1.5195, 4.760947], [4.692643, 1.5195, 9.558772], [13.193113, 0.0, 4.755533], [16.644924, 0.0, 9.552042], [5.272777, 0.0, 14.348024], [5.618463, 1.5195, 4.877847], [9.045256, 1.5195, 9.682161], [12.609184, 1.5195, 14.392174], [14.729054, 0.0, 1.882063], [3.46918, 0.0, 6.638758], [6.886272, 0.0, 11.392255], [7.431742, 1.5195, 1.899663], [10.730109, 1.5195, 6.76327], [14.186059, 1.5195, 11.57706], [3.449901, 0.0, 2.978769], [6.875272, 0.0, 7.752522], [10.379727, 0.0, 12.521059], [10.864967, 1.5195, 2.830277], [14.318419, 1.5195, 7.627344], [2.876411, 1.5195, 12.486643], [13.542052, 0.0, 15.400299], [17.040418, 0.0, 20.106817], [5.721967, 0.0, 24.807688], [6.373285, 1.5195, 15.429449], [9.672047, 1.5195, 20.106817], [13.117556, 1.5195, 24.768926], [8.710434, 0.0, 15.344239], [12.074242, 0.0, 20.118326], [15.504587, 0.0, 24.837757], [15.927563, 1.5195, 15.412709], [4.70587, 1.5195, 20.118326], [8.117782, 1.5195, 24.794376], [3.634455, 0.0, 15.678337], [7.223214, 0.0, 20.326414], [10.661319, 0.0, 25.038639], [11.220247, 1.5195, 15.624298], [14.591585, 1.5195, 20.326414], [18.006192, 1.5195, 25.00822], [5.516337, 0.0, 17.823996], [8.952262, 0.0, 22.54349], [12.558179, 0.0, 27.188608], [12.908281, 1.5195, 17.868559], [16.320634, 1.5195, 22.54349], [19.689911, 1.5195, 27.244156], [15.416465, 0.0, 18.04012], [18.837977, 0.0, 22.751578], [7.434389, 0.0, 27.524092], [8.054104, 1.5195, 18.071504], [11.469606, 1.5195, 22.751578], [15.009443, 1.5195, 27.458404], [10.450396, 0.0, 18.055538], [13.871801, 0.0, 22.763087], [17.398506, 0.0, 27.495093], [17.800363, 1.5195, 18.102648], [6.503429, 1.5195, 22.763087], [9.790533, 1.5195, 27.419677], [15.283299, 0.0, 14.404095], [4.04568, 0.0, 19.103746], [7.457534, 0.0, 23.791119], [8.073592, 1.5195, 14.302858], [11.414052, 1.5195, 19.103746], [14.854957, 1.5195, 23.790771], [8.71668, 0.0, 19.075026], [12.129795, 0.0, 23.766158], [15.656819, 0.0, 28.469471], [16.062896, 1.5195, 19.085512], [19.498167, 1.5195, 23.766158], [8.059178, 1.5195, 28.557964], [10.34066, 0.0, 16.176311], [13.732328, 0.0, 20.901412], [17.176966, 0.0, 25.638037], [17.541664, 1.5195, 16.265797], [6.363956, 1.5195, 20.901412], [9.766905, 1.5195, 25.569084], [13.743941, 0.0, 17.256392], [17.179891, 0.0, 21.968492], [5.813961, 0.0, 26.681414], [6.408607, 1.5195, 17.286998], [9.81152, 1.5195, 21.968492], [13.393856, 1.5195, 26.604748]]}}, "run_times": ["r²SCAN relaxation of a strained layer in the DFT code (20 atoms): 34 s on 16 vCPUs (AMD EPYC).", "r²SCAN bands and permittivity of a strained layer in the DFT code (20 atoms): 53 s on 16 vCPUs (AMD EPYC).", "r²SCAN, HSE06, dielectric-dependent hybrid and spin–orbit levels of a strained layer in the DFT code (20 atoms): 96 s on 16 vCPUs (AMD EPYC).", "r²SCAN relaxation of a strained layer in the DFT code (20 atoms): 19 s on 16 vCPUs (AMD EPYC).", "r²SCAN bands and permittivity of a strained layer in the DFT code (20 atoms): 196 s on 16 vCPUs (AMD EPYC).", "r²SCAN, HSE06, dielectric-dependent hybrid and spin–orbit levels of a strained layer in the DFT code (20 atoms): 56 s on 16 vCPUs (Intel Xeon).", "r²SCAN relaxation of the superlattice (120 atoms): 268 s on 16 vCPUs (Intel Xeon)."]}